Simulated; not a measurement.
{"formula": "NiCrSbO6", "space_group": "P4_2nm", "property": "magnetic ordering temperature, exchange couplings and magnons", "method": {"name": "r²SCAN+U (U = 2.4 eV on Ni and 1 eV on Cr) fit to collinear orders' energies, with a classical Monte Carlo", "program": "The DFT code and UppASD 6.0.2", "known_error": "On oxides and fluorides with a U it was mostly too low, and came within a quarter of the measured ordering temperature for 7 of 9 in our first test but only 1 of 11 in a second, where it gave 0.1 to 2 times the measured one, and it was far too high for a ferromagnetic iodide."}, "notes": ["The couplings are from the energies of collinear orders, with the relaxed crystal held. 22 runs were made, in cells of up to 36 atoms. The k-meshes have 60 to 100 points.", "The magnons are from linear spin-wave theory without anisotropy.", "The Curie–Weiss temperature is much rougher than an ordering temperature, and can have the wrong sign where couplings compete.", "A coupling's neighbours are the number of such pairs that an atom of its first site has, on average.", "With a U the couplings and magnons may still be too strong. Classical spins order too low, which can hide that in the temperature.", "The values leave out spin–orbit coupling.", "The remaining notes are on the crystal's structure and ground state.", "In our tests on oxides, the gap in r²SCAN with a U missed measured ones by 0.5 eV on average, and was about as often too wide as too narrow.", "r²SCAN+U can choose the wrong magnetic order, or give one to a crystal that really has none."], "caution": "Some of these results are doubtful; see the notes after them.", "structure": {"cell": {"a": 4.518, "c": 9.051}, "sites": [["Ni", "2a", 0, 0, 0], ["Cr", "2a", 0, 0, 0.3359], ["Sb", "2a", 0, 0, 0.6671], ["O", "4c", 0.1902, 0.1902, 0.4921], ["O", "4c", 0.1942, 0.1942, 0.1741], ["O", "4c", 0.2109, 0.2109, 0.8299]], "relaxed_in": "r²SCAN+U (U = 2.4 eV on Ni and 1 eV on Cr)", "starting_structure": "a calculated one from the Alexandria database"}, "values": {"neel_temperature_K": 167, "mean_field_temperature_K": 246, "curie_weiss_temperature_K": 104, "model_keeps_the_order": true, "magnon_bandwidth_meV": 140, "fastest_magnon_speed_km_per_s": 13, "mean_spins_with_what_they_induce_μB": {"Ni": 2.0, "Cr": 1.0}, "chief_couplings": [{"pair": "Ni–Cr", "distance_Å": 3.04, "neighbours": 1, "spins": "opposed", "J_meV": -10.1}, {"pair": "Ni–Cr", "distance_Å": 3.52, "neighbours": 2, "spins": "parallel", "J_meV": 17.8}, {"pair": "Ni–Cr", "distance_Å": 3.52, "neighbours": 2, "spins": "opposed", "J_meV": -9.1}, {"pair": "Ni–Cr", "distance_Å": 5.45, "neighbours": 4, "spins": "parallel", "J_meV": 2.1}, {"pair": "Ni–Ni", "distance_Å": 4.52, "neighbours": 4, "spins": "opposed", "J_meV": 1.3}, {"pair": "Ni–Ni", "distance_Å": 6.39, "neighbours": 2, "spins": "parallel", "J_meV": 2.6}, {"pair": "Cr–Cr", "distance_Å": 4.52, "neighbours": 4, "spins": "opposed", "J_meV": 4.0}, {"pair": "Cr–Cr", "distance_Å": 5.54, "neighbours": 4, "spins": "opposed", "J_meV": 1.9}, {"pair": "Cr–Cr", "distance_Å": 5.54, "neighbours": 4, "spins": "parallel", "J_meV": 1.1}]}, "ground_state": {"method": "r²SCAN+U", "program": "dft", "energy_above_hull_meV_per_atom": 122, "magnetic_order": "antiferromagnetic"}, "notes_on_the_results": {"notes": ["They are fitted to E = −Σ J e·e over pairs of unit vectors, so a positive J favours parallel spins. There are 14 couplings, out to 7.1 Å, which take in those of longer bonds. Of the couplings, 5 are too small to tell from none, and taken as none. The fit has no separate term for 3 bonds within that reach, the shortest at 6.39 Å, so their couplings are either missing or taken in by others. The fit misses the energies by 1.2 meV per spin, where those energies span 72 meV per spin. With only 7 of the couplings it misses by 2.5, so the others may be standing in for something else, and the results are rough.", "All of one atom's couplings add up to: Ni +72.5, Cr +53.4 meV. In such a sum each counts as positive where it favours this order. In the model, parallel spins lie 14 meV per spin above this order, with the structure held.", "In the model this order is stable against every small turn, so no spiral, canting or other order lies lower.", "With the same couplings, quantum spins that all had one S would have mean-field and Curie–Weiss temperatures (S + 1)/S times as large as these classical ones. But the model's moments differ in size, and if the real spins do too, no such factor holds.", "The remaining notes are on the crystal's structure and ground state.", "The ground state's band edges weren't searched for again with spin–orbit coupling, so its gap with that may be too wide."]}, "run_times": {"this_property": ["r²SCAN+U single point, 17 runs (36 atoms, spin-polarised): from 10 s (75 k-points) to 72 s (60 k-points) on 16 vCPUs, summing to 8.9 min.", "r²SCAN+U single point, 5 runs (18 atoms, 100 k-points, spin-polarised): 39 to 59 s each on 4 vCPUs (Intel Xeon), summing to 4.0 min.", "UppASD, classical Heisenberg Monte Carlo temperature scan with the model's ground state and spin waves (8 spins and 72 couplings per cell, supercells of some thousands of spins): 18 s on 16 vCPUs (Intel Xeon).", "Together these used 2.7 vCPU-hours."]}}